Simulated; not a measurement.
{"formula": "RbTlS", "space_group": "Pnma", "property": "effective masses", "method": {"name": "r²SCAN+rVV10 without spin–orbit coupling or phonons, as the bare bands' conductivity masses, averaged over each edge's carriers at 300 K", "program": "The DFT code and BoltzTraP2 26.3.1", "known_error": "In our tests against HSE06 with spin–orbit coupling, r²SCAN's mean masses were 8% off for the electrons of 12 semiconductors and 13% off for the holes of nine, which were mostly too light."}, "notes": ["A carrier's mass is the harmonic mean over directions.", "The distance to the next band is the least at one k-point, among the states within 0.1 eV of the edge.", "Spin–orbit coupling on its heavy atoms can change the masses markedly.", "Coordinates of k are in the reciprocal axes of the conventional cell.", "The remaining notes are on the crystal's structure and ground state.", "The gap in r²SCAN+rVV10 is typically 20 to 30% too narrow, by our tests."], "values": {"electron_mass_mₑ": 0.61, "electron_masses_by_direction_mₑ": {"along a": 0.27, "along b": 0.94, "along c": 6.6}, "electron_density_of_states_mass_mₑ": 1.6, "effective_density_of_conduction_states_at_300_K_per_cm3": 5e+19, "conduction_bottom_at": "zone-boundary point k = (0.5, 0, 0.5)", "distance_to_the_next_conduction_band_eV": 0.0, "hole_mass_mₑ": 2.0, "hole_masses_by_direction_mₑ": {"along c": 0.93, "along b": 3.9, "along a": 5.1}, "hole_density_of_states_mass_mₑ": 4.3, "effective_density_of_valence_states_at_300_K_per_cm3": 2.2e+20, "valence_top_at": "Γ", "distance_to_the_next_valence_band_eV": 0.0}, "structure": {"cell": {"a": 7.708, "b": 4.077, "c": 12.315}, "sites": [["Rb", "4c", 0.0374, 0.25, 0.21], ["Tl", "4c", 0.2967, 0.25, 0.9583], ["S", "4c", 0.1514, 0.25, 0.6137]], "relaxed_in": "r²SCAN+rVV10", "starting_structure": "a calculated one from the Open Quantum Materials Database"}, "ground_state": {"method": "r²SCAN+rVV10", "program": "dft", "energy_above_hull_meV_per_atom": 0, "magnetic_order": "none"}, "notes_on_the_results": {"notes": ["Two bands meet at the conduction bottom, to within 5 meV."]}, "run_times": {"this_property": ["r²SCAN+rVV10 single point with band energies, 6 runs (12 atoms, 24 k-points): from 6 s (bands at 36 k-points) to 23 s (bands at 320 k-points) on 16 vCPUs (Intel Xeon), summing to 89 s.", "r²SCAN+rVV10 single point with band energies (12 atoms, 24 k-points, bands at 1 k-point): 7 s on 4 vCPUs (Intel Xeon).", "BoltzTraP2, band interpolation and Boltzmann transport (12 atoms, 4 bands, 716 irreducible k-points): 17 s on 4 vCPUs (Intel Xeon).", "Together these used 25 vCPU-minutes."]}}